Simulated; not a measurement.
{"formula": "YSc3", "space_group": "Cmcm", "property": "magnetic ground state among collinear orders", "method": {"name": "r²SCAN", "program": "dft", "known_error": "On metals with no moment on V to Ni or in an f shell in our tests, it told rightly whether a magnet has a net moment or is an antiferromagnet in 4 of 7, gave moments to 7 of 18 that have no magnetic order, and made weak magnets' moments several times too large. Its competing phases and elements may have used any of our builds. Put on one zero, their energies agreed within 0.13 meV per atom in nine of ten, but about one magnetic run in fifty ended in another state."}, "notes": ["The moments are spins alone, and a site's is that within a sphere whose radius is about 0.4 of its atom's shortest bond.", "A label such as Sc1 counts that element's sites, in the structure's order.", "r²SCAN can give a metal moments that are too large, or that the real one lacks, and can choose the wrong order."], "caution": "Some of these results are doubtful; see the notes after them.", "values": {"magnetic_order": "ferromagnetic", "kind_of_order_is_decided_in_this_method": true, "net_moment_μB_per_formula_unit": 2.7, "magnetisation_T": 0.29, "site_moments_μB": {"Y": 0.24, "Sc1": 0.56, "Sc2": 0.47}, "spin_polarisation_at_fermi_level_percent": -12, "list_of_orders": [{"order": "parallel spins", "energy_meV_per_magnetic_atom": 0}, {"order": "spins opposed in none of the Sc2–Y pairs at 3.33 Å, 1/3 of the Sc2–Sc2 pairs at 3.34 Å, half of the Sc2–Y pairs at 3.36 Å and half of the Sc1–Sc1 pairs at 3.37 Å (0.4 μB on Sc)", "energy_meV_per_magnetic_atom": 17.0}, {"order": "spins opposed in none of the Sc2–Y pairs at 3.33 Å, none of the Sc2–Sc2 pairs at 3.34 Å, none of the Sc2–Y pairs at 3.36 Å and all of the Sc1–Sc1 pairs at 3.37 Å (0.2 to 0.5 μB on Sc)", "energy_meV_per_magnetic_atom": 21}, {"order": "spins opposed in all of the Sc2–Y pairs at 3.33 Å, 2/3 of the Sc2–Sc2 pairs at 3.34 Å, none of the Sc2–Y pairs at 3.36 Å and none of the Sc1–Sc1 pairs at 3.37 Å (0.2 to 0.5 μB on Sc)", "energy_meV_per_magnetic_atom": 23}]}, "structure": {"cell": {"a": 6.767, "b": 11.713, "c": 5.457}, "sites": [["Y", "4c", 0, 0.0863, 0.25], ["Sc", "4c", 0, 0.5844, 0.25], ["Sc", "8g", 0.2468, 0.3319, 0.25]], "relaxed_in": "r²SCAN", "starting_structure": "a calculated one from the Alexandria database"}, "ground_state": {"method": "r²SCAN", "program": "dft", "energy_above_hull_meV_per_atom": 35}, "notes_on_the_results": {"notes": ["By their coarse meshes of k-points, the list's energies can be several meV off.", "The polarisation is averaged over about 0.1 eV, and is negative since it favours the minority spin.", "Another structure of this formula, one built by analogy with a form of Lu₃Y, in space group P6_3/mmc, lies 11 meV per atom below the crystal.", "This is the lowest state found from 25 collinear starts. The list's distances and energies, per Sc, are from rougher runs with fewer k-points, on the structure relaxed from parallel spins. With the two compared states relaxed and with the full k-points, the best other state lies 16.5 meV per Sc higher. The list leaves out further states, from +23 up."]}}